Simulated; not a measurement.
{"formula": "Cr3MnB4", "space_group": "Pmm2", "property": "magnetocrystalline anisotropy and orbital moments", "method": {"name": "r²SCAN with spin–orbit coupling, in the projected form, by second variation, summed by tetrahedra, without the spins' canting", "program": "dft", "known_error": "On 20 ferromagnetic metals in our tests, given their measured structures and orders, it had the measured easy direction for 16 and the anisotropy constant within a factor of two for 10, but another order can reverse its sign. r²SCAN has no unique form for spins that can tilt. On 60 random magnets with small cells, in the DFT code but with smearing, older PAW data and coarser k-meshes, the spin–orbit part in its multicollinear form, which we trust less, differed from the projected form's by a median of 21%, and had the other sign for 6."}, "notes": ["The anisotropy is for 0 K, and includes the dipolar energy. We haven't tested the orbital moments against measurements.", "The remaining notes are on the crystal's structure and ground state.", "r²SCAN puts the magnetic metals Cr, Fe and Co too low in energy beside many of their compounds, so one that has been made can seem unstable, most of all where that element is among its competing phases.", "r²SCAN can give a metal moments that are too large, or that the real one lacks, and can choose the wrong order."], "values": {"anisotropy_constant_MJ_per_m3": 0.11, "anisotropy_energy_meV_per_magnetic_atom": 0.024, "easy_axis": "[−0.13 0 1]", "hard_axis": "b", "direction_is_clear_of_the_k_point_error": true, "orbital_moments_μB": {"spins along [−0.13 0 1]": {"Cr3": -0.005, "Mn": 0.009}, "spins along [1 0 0.02]": {"Cr3": 0.0, "Mn": 0.013}}}, "structure": {"cell": {"a": 2.909, "b": 2.937, "c": 7.784}, "sites": [["Cr", "1a", 0, 0, 0], ["Cr", "1b", 0, 0.5, 0.4994], ["Cr", "1c", 0.5, 0, 0.2894], ["Mn", "1d", 0.5, 0.5, 0.7873], ["B", "1a", 0, 0, 0.7105], ["B", "1b", 0, 0.5, 0.208], ["B", "1c", 0.5, 0, 0.5784], ["B", "1d", 0.5, 0.5, 0.0772]], "relaxed_in": "r²SCAN", "starting_structure": "a guess, made by putting other elements into another crystal's structure, and relaxing or resizing it with learned potentials"}, "ground_state": {"method": "r²SCAN", "program": "dft", "energy_above_hull_meV_per_atom": 14, "magnetic_order": "antiferromagnetic"}, "notes_on_the_results": {"notes": ["In the calculated order, spins are opposed in all of the Cr3–Cr3 pairs at 2.91 Å and in all of the Mn–Mn pairs at 2.91 Å. An element's sites are numbered as they come in the structure. The real crystal's pattern can be another.", "Spin–orbit coupling is added to the collinear state by second variation. In r²SCAN the spin moments within atomic spheres are Cr1 ±0.21, Cr2 ±0.07, Cr3 ±0.88, Mn ±2.27, B3 ±0.04, B4 ±0.03 μB. The magnetic atoms are taken to be those of Cr3 and Mn.", "The easiest direction is [−0.13 0 1]. Spins along [1 0 0.02] cost 0.0237 meV per magnetic atom more, and along b, the hardest, 0.0655. The barrier between the first two is K = 0.114 MJ/m³, to within about 0.009 from the k-points and how they are summed. The order has less symmetry than the crystal, and these directions are for one of its domains.", "In meV per magnetic atom, the energy along [1 0 0.02] less that along [−0.13 0 1] is made of −0.0056 from spin–orbit coupling in second variation with smearing, +0.0029 from removing the smearing and +0.0265 from the dipolar fields between the atoms (without a sample's shape). Half the change in each element's spin–orbit energy is Cr −0.0007, Mn −0.0050, B −0.0002. That splits what two elements cause together equally between them, and would add up to the first part if second order were exact. The shares leave out what removing the smearing adds, so they are at best a rough guide to which element causes the anisotropy.", "Orbital moments are means over a site's atoms, projected on orthogonalised (Löwdin) atomic orbitals, in second variation, and positive where parallel to the atom's spin.", "The dipolar part is summed over the spin density of the run without spin–orbit coupling. It leaves out each atom's field on itself, taking an atom to be all the points that lie nearest to it. With touching spheres as the atoms, it would be +0.0254 meV per magnetic atom, in place of +0.0265.", "In its projected form, r²SCAN sees the spin density only along the direction that is being tested, so a tilt of the spins away from that direction has no exchange field. Symmetry lets the spins cant when they lie along some of these directions. The projected form leaves out the energy of that canting, which can exceed the whole anisotropy, and reverse its sign.", "The finest k-mesh has 2,560 points. The directions' energies are summed on it by tetrahedra, which have no smearing but converge more slowly with the k-mesh. The density, the spin and orbital moments and the elements' shares have a Gaussian smearing of 0.1 eV. The PAW data and the cutoff, of 528 eV, are the defaults of the DFT code."]}, "run_times": {"this_property": ["r²SCAN single point (16 atoms, 320 k-points, spin-polarised): 39 s on 8 vCPUs (Intel Xeon).", "NumPy and SciPy, dipolar sum over the spin density: 3 s on 8 vCPUs (Intel Xeon).", "r²SCAN single point with force-theorem magnetic anisotropy, continued from the converged state (16 atoms, 320 k-points, 2,560-point k-mesh for the non-self-consistent bands, spin-polarised): 6.6 min on 8 vCPUs (Intel Xeon).", "Together these used 59 vCPU-minutes."]}}